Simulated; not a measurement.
{"formula": "C7H6K3N3O4PbS3", "space_group": "P2_1/m", "property": "electric field gradients and quadrupole couplings", "method": {"name": "r²SCAN+rVV10", "program": "dft", "known_error": "In our tests on 74 crystals, 83 quadrupole couplings of various elements lay typically 10% from the measured ones, and within 25% four times in five, though small ones can be far off."}, "notes": ["The gradients are for atoms at rest. Vzz is the tensor's principal value of largest size. A coupling is the size of eQVzz/h, for the isotope's tabulated quadrupole moment Q (Stone, IAEA, INDC(NDS)-0833, 2021). A site's number counts its element's sites in the structure's order.", "Spin–orbit coupling is left out, which can move the gradients at and beside Pb. In our tests it moved some heavy elements' by next to nothing, and Bi's in Bi₂Se₃ by over half.", "We haven't compared a gradient at Pb with measurement, so the known error doesn't cover it.", "Our tests had no ²H, and no ¹⁴N in a molecule. Where water or a CH₃, NH₃ or NH₄ group turns, a measured coupling is an average, and can be far smaller.", "The remaining notes are on the crystal's structure and ground state.", "The gap in r²SCAN+rVV10 is typically 20 to 30% too narrow, by our tests.", "With spin–orbit coupling a gap in r²SCAN+rVV10 is usually too narrow, so it needn't be nearer the real one than the gap without."], "caution": "Some of these results are doubtful; see the notes after them.", "structure": {"cell": {"a": 6.183, "b": 18.897, "c": 7.53, "beta": 106.69}, "sites": [["K", "2e", 0.2671, 0.25, 0.0715], ["K", "4f", 0.3692, 0.0925, 0.3952], ["Pb", "2e", 0.9353, 0.25, 0.4477], ["C", "2e", 0.4892, 0.25, 0.6196], ["C", "4f", 0.0533, 0.5784, 0.3389], ["C", "4f", 0.2074, 0.6362, 0.8236], ["C", "4f", 0.2419, 0.5691, 0.9342], ["O", "4f", 0.0117, 0.6648, 0.7777], ["O", "4f", 0.3672, 0.6622, 0.7724], ["N", "2e", 0.3583, 0.25, 0.4692], ["N", "4f", 0.2157, 0.5438, 0.3988], ["H", "4f", 0.1011, 0.5588, 0.99], ["H", "4f", 0.2571, 0.5254, 0.8431], ["H", "4f", 0.3989, 0.5721, 0.0465], ["S", "2e", 0.6656, 0.25, 0.824], ["S", "4f", 0.1757, 0.1256, 0.744]], "relaxed_in": "r²SCAN+rVV10", "starting_structure": "a measured one from the Crystallography Open Database"}, "values": {"sites": {"K1": {"Vzz_1e21_V_per_m2": -0.47, "asymmetry": 0.45, "isotope": "39K", "quadrupole_coupling_size_MHz": 0.68, "highest_NQR_line_MHz": 0.351}, "K2": {"Vzz_1e21_V_per_m2": 2.55, "asymmetry": 0.22, "isotope": "39K", "quadrupole_coupling_size_MHz": 3.72, "highest_NQR_line_MHz": 1.88}, "Pb": {"Vzz_1e21_V_per_m2": -16.5, "asymmetry": 0.6}, "C1": {"Vzz_1e21_V_per_m2": -3.66, "asymmetry": 0.1}, "C2": {"Vzz_1e21_V_per_m2": -3.31, "asymmetry": 0.06}, "C3": {"Vzz_1e21_V_per_m2": 4.38, "asymmetry": 0.44}, "C4": {"Vzz_1e21_V_per_m2": 0.92, "asymmetry": 0.43}, "O1": {"Vzz_1e21_V_per_m2": -10.0, "asymmetry": 0.9, "isotope": "17O", "quadrupole_coupling_size_MHz": 6.2, "highest_NQR_line_MHz": 1.67}, "O2": {"Vzz_1e21_V_per_m2": -11.4, "asymmetry": 0.63, "isotope": "17O", "quadrupole_coupling_size_MHz": 7.08, "highest_NQR_line_MHz": 1.99}, "N1": {"Vzz_1e21_V_per_m2": -3.6, "asymmetry": 0.31, "Vzz_axis": "towards a neighbouring C", "isotope": "14N", "quadrupole_coupling_size_MHz": 1.78, "highest_NQR_line_MHz": 1.47}, "N2": {"Vzz_1e21_V_per_m2": -4.93, "asymmetry": 0.05, "Vzz_axis": "towards a neighbouring C", "isotope": "14N", "quadrupole_coupling_size_MHz": 2.44, "highest_NQR_line_MHz": 1.85}, "H1": {"Vzz_1e21_V_per_m2": 2.84, "asymmetry": 0.03, "isotope": "2H", "quadrupole_coupling_size_MHz": 0.196, "highest_NQR_line_MHz": 0.149}, "H2": {"Vzz_1e21_V_per_m2": 2.73, "asymmetry": 0.03, "isotope": "2H", "quadrupole_coupling_size_MHz": 0.189, "highest_NQR_line_MHz": 0.143}, "H3": {"Vzz_1e21_V_per_m2": 2.77, "asymmetry": 0.04, "isotope": "2H", "quadrupole_coupling_size_MHz": 0.191, "highest_NQR_line_MHz": 0.145}, "S1": {"Vzz_1e21_V_per_m2": 19.7, "asymmetry": 0.11, "isotope": "33S", "quadrupole_coupling_size_MHz": 33.0, "highest_NQR_line_MHz": 16.5}, "S2": {"Vzz_1e21_V_per_m2": 21.6, "asymmetry": 0.13, "isotope": "33S", "quadrupole_coupling_size_MHz": 36.2, "highest_NQR_line_MHz": 18.2}}}, "ground_state": {"method": "r²SCAN+rVV10", "program": "dft", "energy_above_hull_meV_per_atom": 142, "magnetic_order": "none"}, "notes_on_the_results": {"notes": ["By Löwdin's projections, N1's p orbital along the axis of Vzz holds 1.43 electrons, and the two across it 1.27 each on average; N2's p orbital along the axis of Vzz holds 1.47 electrons, and the two across it 1.23 each on average. These counts move charge from anions to cations, so they compare only between sites with like neighbours, and to about 0.03 electron. In our tests such counts followed large changes of a gradient, but not always those of about 10%.", "Where the asymmetry is near 1, Vzz's sign and axis say little.", "The remaining notes are on the crystal's structure and ground state.", "The ground state's band edges weren't searched for again with spin–orbit coupling, so its gap with that may be too wide."]}, "run_times": {"this_property": ["r²SCAN+rVV10 single point with electric field gradients (54 atoms, 60 k-points): 33 s on 16 vCPUs (AMD EPYC).", "r²SCAN+rVV10 single point (54 atoms, 60 k-points): 42 s on 16 vCPUs (AMD EPYC).", "Together these used 20 vCPU-minutes."]}}